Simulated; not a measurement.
{"formula": "Sc6MnGa5", "space_group": "Immm", "property": "relaxed structure and formation energy", "method": {"name": "r²SCAN", "program": "dft", "known_error": "On magnetic metals in our tests, it missed measured formation enthalpies by 0.08 eV per atom and volumes by 2% on average. Its competing phases and elements may have used any of our builds. Put on one zero, their energies agreed within 0.13 meV per atom in nine of ten, but about one magnetic run in fifty ended in another state."}, "notes": ["A learned potential took the relaxation's first steps, and DFT finished it. No distortion of lower symmetry was looked for, except any that an order of spins or orbitals brings, so the crystal may be unstable against one.", "The hull is built from a list of measured and predicted phases of these elements, in the same method. Most of those were relaxed by a learned potential and then loosely by DFT, which in a few left the potential's cell as it was.", "In our tests the cohesive energies of 22 transition metals missed by 0.4 eV per atom on average, and a compound carries its elements' errors in proportion.", "The states at the Fermi level are averaged over about 0.1 eV.", "A label such as Sc1 counts that element's sites, in the structure's order.", "The formation energy is relative to hcp Sc (ferromagnetic in r²SCAN, unlike the real metal; the moments lower that metal by about 40 meV per Sc atom), antiferromagnetic δ-Mn (lower in r²SCAN than its usual form) and α-Ga.", "Our list of phases has no other structure of this formula, so none was compared.", "r²SCAN can give a metal moments that are too large, or that the real one lacks, and can choose the wrong order."], "structure": {"cell": {"a": 4.69, "b": 6.764, "c": 14.182}, "sites": [["Sc", "4g", 0, 0.2553, 0], ["Sc", "8l", 0, 0.2462, 0.3311], ["Mn", "2b", 0, 0.5, 0.5], ["Ga", "2c", 0.5, 0.5, 0], ["Ga", "4i", 0, 0, 0.1564], ["Ga", "4j", 0.5, 0, 0.3329]], "relaxed_in": "r²SCAN", "before_relaxation": {"source": "a calculated one from the Alexandria database", "space_group": "Immm", "cell": {"a": 4.714, "b": 6.6, "c": 14.056}, "sites": [["Sc", "4g", 0, 0.2414, 0], ["Sc", "8l", 0, 0.256, 0.338], ["Mn", "2b", 0, 0.5, 0.5], ["Ga", "2c", 0.5, 0.5, 0], ["Ga", "4i", 0, 0, 0.1647], ["Ga", "4j", 0.5, 0, 0.3326]]}}, "values": {"formation_energy_eV_per_atom": -0.554, "energy_above_hull_meV_per_atom": 65, "cohesive_energy_eV_per_atom": 4.02, "band_gap_eV": 0.0, "states_at_fermi_level_per_eV_per_atom": 0.67, "unenhanced_sommerfeld_coefficient_mJ_per_K2_per_mol_of_atoms": 1.58, "density_g_per_cm3": 4.97, "volume_Å3_per_atom": 18.74, "magnetic_order": "ferromagnetic", "kind_of_order_is_decided_in_this_method": true, "net_moment_μB_per_formula_unit": 2.32, "dimensions_of_bonding": 3, "is_polar": false, "nearest_neighbours_Å": {"Sc–Ga": 2.81, "Sc–Mn": 2.91}, "neighbours": {"Sc1": "6 Ga (2 at 2.81, 2 at 2.87 and 2 at 2.89 Å), 2 Mn at 2.91 Å and 6 Sc (1 at 3.31, 4 at 3.35 and 1 at 3.45 Å)", "Sc2": "7 Ga at 2.88 to 2.99 Å, 1 Mn at 2.95 Å and 6 Sc at 3.29 to 3.43 Å", "Mn": "8 Sc (4 at 2.91 and 4 at 2.95 Å) and 6 Ga (4 at 3.23 and 2 at 3.38 Å)", "Ga1": "8 Sc (4 at 2.87 and 4 at 2.92 Å), 4 Ga at 3.33 Å and 2 Mn at 3.38 Å", "Ga2": "8 Sc (2 at 2.81, 4 at 2.91 and 2 at 2.99 Å) and 2 Mn at 3.23 Å", "Ga3": "8 Sc (4 at 2.88 and 4 at 2.89 Å) and 6 Ga (2 at 3.33, 2 at 3.39 and 2 at 3.43 Å)"}, "lowest_mixture_of_other_formulas": [{"formula": "Sc3Ga2", "space_group": "I4/mcm", "share_of_atoms": 0.417, "formation_energy_eV_per_atom": -0.643, "structure_is_from": "the Materials Project"}, {"formula": "ScGa", "space_group": "Cmcm", "share_of_atoms": 0.333, "formation_energy_eV_per_atom": -0.683, "structure_is_from": "the Materials Project"}, {"formula": "ScMnGa", "space_group": "P-62m", "share_of_atoms": 0.25, "formation_energy_eV_per_atom": -0.494, "structure_is_from": "our own calculations"}], "energy_above_that_mixture_meV_per_atom": 65}, "notes_on_the_results": {"notes": ["The relaxed crystal is itself among the listed phases, one from Alexandria."]}, "run_times": {"relaxation_and_ground_state": ["The learned potential PET-OMat, first guess at the structure, which DFT may not use (12 atoms): 11 s on 4 vCPUs (AMD EPYC).", "r²SCAN single point (12 atoms, 48 k-points, spin-polarised): 17 s on 4 vCPUs (AMD EPYC).", "r²SCAN single point, 13 runs (spin-polarised): from 8 s (12 atoms, 240 k-points, light settings) to 2.7 min (48 atoms, 144 k-points) on 16 vCPUs (AMD EPYC), summing to 8.3 min.", "r²SCAN relaxation, 2 runs (spin-polarised): 28 s (12 atoms, 200 k-points, 6 steps) and 37 s (24 atoms, 100 k-points, 4 steps) on 16 vCPUs (AMD EPYC).", "r²SCAN single point with band energies (12 atoms, 576 k-points, bands at 175 k-points, spin-polarised): 34 s on 16 vCPUs (AMD EPYC).", "Together these used 2.7 vCPU-hours."]}}